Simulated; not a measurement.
{"formula": "CaAgBiS3", "space_group": "P2_1/m", "property": "refractive index and optical absorption", "method": {"name": "r²SCAN by independent particles, moved to HSE06's gap, without excitons, local fields, phonons or spin–orbit coupling", "program": "dft", "known_error": "In our tests on 54 crystals with direct gaps over 1.2 eV, it missed the refractive index measured below the gap by 3% on average, while Abbe numbers were about a quarter too high, and absorption near the edge was often only half the measured."}, "notes": ["If p, d or f levels of Bi form a band edge, spin–orbit coupling mixes them, which can brighten a weak or forbidden transition, though not one that parity forbids, and can shrink the spread between polarisations.", "The onsets share the error of HSE06's gap. In our tests on 56 compounds of Tl, Pb or Bi, HSE06 without spin–orbit coupling missed the measured gap by 0.5 eV on average, and was usually too wide.", "Coordinates of k are in the reciprocal axes of the conventional cell.", "The remaining notes are on the crystal's structure and ground state.", "r²SCAN puts Cu's and Ag's filled d levels too high, so such a compound's gap is typically 0.6 to 1.1 eV too narrow, and can close.", "With spin–orbit coupling a gap in r²SCAN is usually too narrow, so it needn't be nearer the real one than the gap without."], "caution": "Some of these results are doubtful; see the notes after them.", "values": {"refractive_index_at_long_wavelengths": 2.85, "electronic_permittivity": 8.1, "refractive_index_at_589_nm": 3.18, "refractive_index_at_589_nm_by_polarisation": {"at 33° from a": 3.08, "along b": 3.21, "at 21° from c": 3.26}, "birefringence_at_long_wavelengths": 0.109, "birefringence_at_589_nm": 0.177, "abbe_number": null, "onset_of_direct_absorption_at_1_per_μm_eV": 2.53, "onset_above_band_gap_eV": 0.54, "onset_of_direct_absorption_at_10_per_μm_eV": 3.06, "direct_absorption_at_589_nm_per_μm": 0.15, "efficiency_of_an_ideal_solar_cell_0.5_μm_thick_by_direct_absorption_percent": 12.0}, "structure": {"cell": {"a": 8.244, "b": 3.981, "c": 8.778, "beta": 102.09}, "sites": [["Ag", "2e", 0.0972, 0.25, 0.0843], ["Ca", "2e", 0.186, 0.25, 0.7346], ["Bi", "2e", 0.6709, 0.25, 0.6654], ["S", "2e", 0.0979, 0.25, 0.3795], ["S", "2e", 0.5812, 0.25, 0.3478], ["S", "2e", 0.754, 0.25, 0.0151]], "relaxed_in": "r²SCAN", "starting_structure": "a calculated one from the Alexandria database"}, "ground_state": {"method": "r²SCAN", "program": "dft", "energy_above_hull_meV_per_atom": 97, "magnetic_order": "none"}, "notes_on_the_results": {"notes": ["Every transition is moved up by 0.45 eV, which makes the least direct gap 2.04 eV, as in HSE06. The band gap in HSE06 is 2.00 eV, and without phonons nothing is absorbed between the two.", "The transition across r²SCAN's least direct gap, at the zone-boundary point k = (0.5, 0, −0.5), is forbidden or nearly so: its Kane energy 2|p|²/m is under 0.01 eV. The first transition at that point whose mean Kane energy is 1 eV or more lies 0.60 eV higher.", "Direct absorption that is under 1 per μm, but can still matter in a thick piece, begins at the least direct gap of 2.04 eV.", "Some polarisation reaches 1 per μm at 2.31 eV, and at 2.67 eV all of them do, a spread of 0.37 eV. The first polarisation lies along b and the last perpendicular to the ab plane, 90° apart. In between, the strongest absorption falls back to 1.0 per μm, at 2.46 eV.", "Up to 9 eV, the mean ε₂, smoothed by 0.1 eV, has a peak of 15 at 4.6 eV.", "Light of 589 nm lies above the direct gap, so the index there is the real part of a complex one, which we haven't tested and which can change fast with the wavelength. The mean index rises by 0.3807 from 656 to 486 nm, for an Abbe number of 5.7, which doesn't count, since the crystal absorbs at or near those wavelengths.", "Sunlight (AM1.5G) offers 14.6 mA/cm² above the band gap of 2.00 eV, of which a film 500 nm thick on a mirror, with no reflection at its front, absorbs 7.8. With only the radiative loss of a perfect absorber with that gap, a film's efficiency would be 12.0%.", "Spin–orbit coupling, which is left out, narrows the least direct gap by 0.75 eV, and may move the onsets by as much. The absorption at 589 nm could then be much stronger. A solar cell's efficiency could be far from this one."]}, "run_times": {"this_property": ["HSE06 single point with band energies (12 atoms, 48 k-points, bands at 2 k-points): 24 s on 16 vCPUs (AMD EPYC).", "r²SCAN single point with independent-particle optics (12 atoms, 72 k-points, 125 bands, k·p interpolation between the k-points): 79 s on 4 vCPUs (AMD EPYC).", "r²SCAN single point with independent-particle optics (12 atoms, 72 k-points, 1 k-point for the optics, 31 empty bands): 22 s on 4 vCPUs (AMD EPYC).", "Together these used 13 vCPU-minutes."]}}